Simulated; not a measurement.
{"formula": "YMg4Cu2", "space_group": "Cmmm", "property": "orbital make-up of the electronic states", "method": {"name": "r²SCAN, with Löwdin's projections of the states", "program": "our DFT code", "known_error": "In our tests on 61 crystals, our DFT code and VASP agreed within 0.05 eV on a centre and 1 point on a share nine times in ten, but another choice of orbitals often changes a share by 10 to 60% of itself, and typically moves a centre by 0.1 eV, or by 0.3 for an early metal's d and 0.7 for a metal's p."}, "notes": ["Our DFT code projects the states on free atoms' orbitals, made orthogonal by Löwdin's method, and our own script averages over energy, so counts and shares are approximate.", "A shell's centre is the mean energy of the middle 80% of its filled states, over all its element's atoms, and its marks are the means around their 10% and 90% points. Its count includes its share of the bonds, so a formally empty shell has one too.", "Energies are from the Fermi level, and states are counted down to −12 eV, or −17 for Y 4d. A shell may have gaps between its marks, so its centre is a mean and needn't be a level. Weight in a distant band can pull a mark far out, and the centre too.", "Densities of states are of both spins, and are converged to about 5%, except beside narrow peaks and in dips. Those at the Fermi level are averaged over about 0.1 eV, so beside a steep edge they take in its tail.", "The d shell of Y is wide enough to take in part of the neighbours' states, so its weight in the filled states and at the Fermi level can be too high."], "caution": "Some of these results are doubtful; see the notes after them.", "structure": {"cell": {"a": 4.159, "b": 16.43, "c": 4.151}, "sites": [["Y", "2a", 0, 0, 0], ["Mg", "4i", 0, 0.3259, 0], ["Mg", "4j", 0, 0.1742, 0.5], ["Cu", "4j", 0, 0.4285, 0.5]], "relaxed_in": "r²SCAN", "starting_structure": "a calculated one from the Alexandria database"}, "values": {"filled_shells": {"Y 4d": {"electrons_per_atom": 2.3, "centre_eV": -1.78, "lower_mark_eV": -4.2, "upper_mark_eV": -0.2}, "Cu 3d": {"electrons_per_atom": 9.8, "centre_eV": -3.13, "lower_mark_eV": -3.6, "upper_mark_eV": -2.5}}, "states_at_the_fermi_level_per_eV_per_atom": 0.49, "mean_states_per_eV_per_atom_in_ranges_from_the_fermi_level": {"−1.5 to 0 eV": 0.46, "−0.3 to 0 eV": 0.51, "0 to 0.3 eV": 0.47, "0 to 1.5 eV": 0.47}, "shares_at_the_fermi_level_percent": {"Y 4d": 35, "Cu 3d": 5, "the rest": 60}, "states_at_the_fermi_level_per_eV_per_atom_of_its_element": {"Y 4d": 1.2, "Cu 3d": 0.088}}, "ground_state": {"method": "r²SCAN", "program": "our DFT code", "energy_above_hull_meV_per_atom": 48, "magnetic_order": "none"}, "notes_on_the_results": {"notes": ["Within 1.5 eV of the Fermi level the density of states, per eV and atom and averaged over about 0.1 eV, is highest (0.57) at +0.90 eV. Within 1.5 eV of the Fermi level it is lowest (0.35) at +1.45 eV.", "The rest of the states lies in shells that aren't named, such as most elements' outer s, or in no orbital, as between the atoms. At the Fermi level it is so large that the named shells are a poor description. Most metals' empty p shells aren't projected on, so their neighbours' counts and shares take in part of that weight."]}, "run_times": {"this_property": ["Our DFT code, r²SCAN single point with density of states (7 atoms, 9×9×9 k-mesh, 16×16×16 k-mesh for the density of states): 54 s on 16 vCPUs (Intel Xeon)."]}}